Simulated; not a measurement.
{"formula": "V2PdC", "space_group": "P6_3/mmc", "property": "optical response and colour of a metal", "method": {"name": "r²SCAN", "program": "dft", "known_error": "In our tests on 21 metals, its reflectance near 633 nm missed the measured one by 4 percentage points in the median, but by 19 to 28 in copper, TiN and AuAl₂, and in an earlier test by 38 in VN."}, "notes": ["The spectrum is that of independent particles, without local fields or spin–orbit coupling. The free electrons' damping isn't calculated, but taken as 0.1 eV. The transitions between bands are smeared by 0.1 eV, and their lifetimes, which would smooth peaks and dips, are left out.", "A reflectance is a flat surface's at normal incidence, and the colour is that of its mirror reflection in daylight. They and ε are means over polarisations. The film is free-standing and has that mean ε, and the sunlight is AM1.5G. The sphere is far smaller than the wavelength, and a value for a range is a mean over photon energy.", "The lowest plasmon is taken as the first energy at which ε₁ rises through zero with an ε₂ under 2, or under 5 if that zero is sharp. The strongest peak of energy loss can lie far higher. Over 8 eV ε₁ often grazes zero, so the plasmon can be many eV wide, and another zero could have counted. Its energy hasn't been tested against measurement."], "structure": {"cell": {"a": 2.884, "c": 13.016}, "sites": [["V", "4f", "1/3", "2/3", 0.585], ["Pd", "2c", "1/3", "2/3", 0.25], ["C", "2a", 0, 0, 0]], "relaxed_in": "r²SCAN", "starting_structure": "a calculated one, made by putting other elements into a structure from the Materials Project or the Crystallography Open Database and relaxing it with the learned potential PET-OMat"}, "values": {"unscreened_plasma_energy_of_free_electrons_eV": 4.36, "least_unscreened_plasma_energy_over_polarisations_eV": 3.47, "polarisation_of_plasmon_and_onset": "across c", "lowest_plasmon_eV": 11.55, "interband_onset_eV": null, "reflectance_percent": {"450 nm": 58, "550 nm": 63, "633 nm": 65, "650 nm": 66}, "permittivity_at_633_nm": {"ε1": -7.8, "ε2": 29}, "interband_ε2": {"0.5 eV": 66, "0.75 eV": 59, "1 eV": 41, "1.25 eV": 35, "1.5 eV": 35, "2 eV": 28, "3 eV": 14, "5 eV": 11}, "plasmonic_quality_−ε1/ε2_at_633_nm": 0.27, "colour_CIELAB": {"L*": 83, "a*": 1, "b*": 5, "C*": 5}, "sunlight_absorbed_by_an_opaque_piece_percent": 37, "daylight_through_a_10_nm_film_percent": 18, "width_of_hyperbolic_range_eV": 0.0, "absorption_of_a_small_sphere_in_water_um2_per_um3": {"400 to 700 nm": 14, "700 to 1350 nm": 3.8}, "mean_interband_ε2_from_800_to_2500_nm": 45}, "ground_state": {"method": "r²SCAN", "program": "dft", "energy_above_hull_meV_per_atom": 23, "magnetic_order": "none"}, "notes_on_the_results": {"notes": ["The free electrons' plasma energy is 4.36 eV (4.7 across c and 3.5 along c). The plasmon is given for light polarised across c, where the crystal conducts best. That polarisation's ε₁ first rises through zero at 1.17 eV, but with an ε₂ of 33 that is too damped to count as a plasmon. The lowest zero that is sharp, or has little loss, is the plasmon at 11.55 eV.", "For light polarised across c, the ε₂ of the transitions between bands is already over 1 at 0.3 eV, the lowest energy that is looked at, so no onset is given. A clear window, in which it stays under 1 just above the plasmon, is looked for only where the plasmon lies under 5 eV.", "The absorption of a small sphere of it in water has no strong, clear peak between 0.5 and 5 eV, but rises to 47 μm² per μm³ by 5 eV. The sphere's plasmon needs ε₁ near −3.5 and a small ε₂.", "From 3.13 eV to 5.11 eV, ε₁ is negative for one polarisation and positive for another, and that is the widest of several such stretches. But to count as hyperbolic it has to be larger in size than ε₂ in both, and no such range is 0.05 eV wide. Within that stretch it comes nearest at 4.36 eV, where ε is −2.6 + 11i across c and 3.1 + 13i along c."]}, "run_times": {"this_property": ["r²SCAN single point with independent-particle optics (8 atoms, 900 k-points, 113 bands, k·p interpolation between the k-points): 64 s on 4 vCPUs (AMD EPYC)."]}}